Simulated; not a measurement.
{"formula": "Bi2Ti4O11", "space_group": "C2/c", "property": "point defect", "of": {"defect": "O vacancy", "site": ["O", "8f", 0.1839, 0.259, 0.7228]}, "method": {"name": "HSE06 supercell at one k-point, with the atoms held where r²SCAN left them after a search in PBEsol, and corrected for its size", "program": "VASP 6.6.1, with our DFT code for the band gap and the permittivities, and pydefect 0.10.1 for the correction", "known_error": "Seven anion vacancies' levels were 0.5 eV from measured ones on average."}, "notes": ["VASP then ran HSE06 on four of the defect's structures and on the perfect cell, with the atoms held. Those are the states that were stable in r²SCAN or might become so, and the hybrid hasn't tested any other charge. The valence-band top is the perfect cell's highest level, moved by r²SCAN's step from its k-point to the true top, and the gap of 3.6 eV is HSE06's by our DFT code. These values leave out spin–orbit coupling, which hardly changes the ground state's gap.", "In such a compound of Bi and Ti, HSE06's gap may be too wide as well as too narrow, and the levels' depths err with it."], "caution": "Some of these results are doubtful; see the notes after them.", "structure": {"cell": {"a": 14.673, "b": 3.805, "c": 15, "beta": 93.01}, "sites": [["Bi", "8f", 0.1788, 0.1717, 0.3197], ["Ti", "8f", 0.0522, 0.2508, 0.6403], ["Ti", "8f", 0.1464, 0.26, 0.0171], ["O", "4e", 0, 0.7718, 0.25], ["O", "8f", 0.054, 0.2496, 0.9254], ["O", "8f", 0.0786, 0.2519, 0.1285], ["O", "8f", 0.1376, 0.2469, 0.5345], ["O", "8f", 0.1839, 0.259, 0.7228], ["O", "8f", 0.2308, 0.2335, 0.9171]], "relaxed_in": "r²SCAN", "starting_structure": "a measured one from the Crystallography Open Database"}, "values": {"host_band_gap_eV": 3.6, "stable_charges": [2, 0], "further_charges_may_be_stable": true, "transition_levels": [{"charges": "+2/0", "above_valence_band_eV": 2.76, "below_conduction_band_eV": 0.84}]}, "ground_state": {"method": "r²SCAN", "program": "our DFT code", "energy_above_hull_meV_per_atom": 0, "magnetic_order": "none"}, "notes_on_the_results": {"notes": ["Charges from +2 to 0 were calculated, in a supercell of 102 atoms whose images lie 9.3 Å apart. There, at one mean-value k-point, away from Γ, VASP relaxed nine defect structures with PBEsol, and then, with r²SCAN, the best at each charge that the defect held. A relaxation stops, often at its first step in the second functional, once it is predicted to gain under 4 meV more in the first or 8 meV in the second, and that gain is counted. One that runs out of steps may have up to 50 meV left. The size correction (after Kumagai and Oba) uses a static permittivity of 28 to 72 by axis. Of three sites it is on the one that is lowest at a charge of +2, by 0.24 and 0.68 eV in PBEsol. Its other charges were started only there, and on another site its levels may differ. Of the six sites that O has, only three were calculated.", "As the Fermi level rises through the gap, the defect's charge goes from +2 to 0. (+2/0) lies 2.76 eV above the valence-band top and 0.84 eV below the conduction-band bottom. It takes more than one electron at once (negative U), and there the charge +1 lies 0.44 eV higher. No negative state was found to be stable in the gap.", "Counting from the valence-band top, the study from r²SCAN's energies, in the same gap, has (+2/0) at 2.68 eV.", "At a charge of +2, its 3 nearest Bi (at first 2.16 to 2.61 Å away) move by up to 0.7 Å outwards, and its nearest Ti (at first 2.24 Å away) moves about 0.15 Å outwards. At a charge of 0, its 3 nearest Bi (at first 2.16 to 2.61 Å away) move by up to 0.1 Å outwards and 0.2 Å inwards, and its nearest Ti (at first 2.24 Å away) moves about 0.15 Å outwards.", "No run was made at a negative charge, since the search stops where PBEsol shows no level of the defect's own for more electrons, so such a state isn't ruled out.", "The remaining notes are on the crystal's structure and ground state.", "Without spin–orbit coupling, a wide gap in r²SCAN of an oxide of Bi is typically within about 10% of the measured edge of absorption."]}, "run_times": {"this_property": ["Our DFT code, r²SCAN single point (34 atoms, 24 k-points): 19 s on 4 vCPUs (AMD EPYC).", "Our DFT code, HSE06 single point with band energies (34 atoms, 24 k-points, bands at 3 k-points): 5.1 min on 16 vCPUs (AMD EPYC).", "Our DFT code, r²SCAN single point with band energies (34 atoms, 54 k-points, bands at 4 k-points): 12 s on 16 vCPUs (AMD EPYC).", "Our DFT code, r²SCAN DFPT Γ-point phonons, permittivity and Born charges with their ground state (34 atoms, 48 k-points, further k-points of its own for the field's response): 2.9 min on 16 vCPUs (AMD EPYC).", "Our DFT code, r²SCAN DFPT Γ-point phonons with their ground state (34 atoms, 150 k-points): 6.1 min on 16 vCPUs (AMD EPYC).", "pydefect, finite-size charge corrections, 14 runs: 2 to 8 s each on 4 vCPUs, summing to 35 s.", "Its runs, timed or not, include those on the perfect crystal, and the semilocal search for the defect's structures."]}}